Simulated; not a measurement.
{"formula": "RbNaPtS2", "space_group": "Cmc2_1", "property": "electric field gradients and quadrupole couplings", "method": {"name": "r²SCAN", "program": "dft", "known_error": "In our tests on 74 crystals, 83 quadrupole couplings of various elements lay typically 10% from the measured ones, and within 25% four times in five, though small ones can be far off."}, "notes": ["The gradients are for atoms at rest. Vzz is the tensor's principal value of largest size. A coupling is the size of eQVzz/h, for the isotope's tabulated quadrupole moment Q (Stone, IAEA, INDC(NDS)-0833, 2021). A site's number counts its element's sites in the structure's order.", "Spin–orbit coupling is left out, which can move the gradients at and beside Pt. In our tests it moved some heavy elements' by next to nothing, and Bi's in Bi₂Se₃ by over half.", "The remaining notes are on the crystal's structure and ground state.", "The gap in r²SCAN is typically 20 to 30% too narrow, by our tests."], "caution": "Some of these results are doubtful; see the notes after them.", "values": {"sites": {"Rb": {"Vzz_1e21_V_per_m2": 3.91, "asymmetry": 0.08, "isotope": "87Rb", "quadrupole_coupling_size_MHz": 12.6, "highest_NQR_line_MHz": 6.32}, "Na": {"Vzz_1e21_V_per_m2": -0.67, "asymmetry": 0.04, "Vzz_axis": "at 23° to its shortest bond (to S)", "isotope": "23Na", "quadrupole_coupling_size_MHz": 1.68, "highest_NQR_line_MHz": 0.838}, "Pt": {"Vzz_1e21_V_per_m2": null}, "S1": {"Vzz_1e21_V_per_m2": -10.6, "asymmetry": 0.47, "isotope": "33S", "quadrupole_coupling_size_MHz": 17.8, "highest_NQR_line_MHz": 9.23}, "S2": {"Vzz_1e21_V_per_m2": -11.3, "asymmetry": 0.54, "isotope": "33S", "quadrupole_coupling_size_MHz": 18.9, "highest_NQR_line_MHz": 9.89}}}, "structure": {"cell": {"a": 3.626, "b": 11.325, "c": 11.67}, "sites": [["Rb", "4a", 0, 0.1684, 0], ["Na", "4a", 0, 0.4308, 0.2148], ["Pt", "4a", 0, 0.137, 0.3271], ["S", "4a", 0, 0.2761, 0.7262], ["S", "4a", 0, 0.4467, 0.9296]], "relaxed_in": "r²SCAN", "starting_structure": "a calculated one, made by putting other elements into a structure from the Materials Project or the Crystallography Open Database and relaxing it with the learned potential PET-OMat"}, "ground_state": {"method": "r²SCAN", "program": "dft", "energy_above_hull_meV_per_atom": 32, "magnetic_order": "none"}, "notes_on_the_results": {"notes": ["In 10²¹ V/m², Vzz comes out as −10.7 (asymmetry 0.99) at Pt. That isn't given as a value, since it's what is left of large parts that cancel, on which our codes have disagreed.", "Among the atoms of Na, Vzz lies along 2 different directions.", "Where the asymmetry is near 1, Vzz's sign and axis say little."]}, "run_times": {"this_property": ["r²SCAN single point with electric field gradients (10 atoms, 180 k-points): 46 s on 4 vCPUs (Intel Xeon)."]}}